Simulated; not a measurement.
{"formula": "La2SiO4I2", "space_group": "P-1", "property": "orbital make-up of the electronic states", "method": {"name": "r²SCAN+rVV10, with Löwdin's projections of the states", "program": "our DFT code", "known_error": "In our tests on 61 crystals, our DFT code and VASP agreed within 0.05 eV on a centre and 1 point on a share nine times in ten, but another choice of orbitals often changes a share by 10 to 60% of itself, and typically moves a centre by 0.1 eV, or by 0.3 for an early metal's d and 0.7 for a metal's p."}, "notes": ["Our DFT code projects the states on free atoms' orbitals, made orthogonal by Löwdin's method, and our own script averages over energy, so counts and shares are approximate.", "A shell's centre is the mean energy of the middle 80% of its filled states, over all its element's atoms, and its marks are the means around their 10% and 90% points. Its count includes its share of the bonds, so a formally empty shell has one too.", "What a shell has below the lowest energy that is counted, as in the 2s bands of N, O and F, is left out, so its count can be short.", "Energies are from the valence-band top, and states are counted down to −12 eV. A shell may have gaps between its marks, so its centre is a mean and needn't be a level. Weight in a distant band can pull a mark far out, and the centre too.", "The shares of the highest filled and the lowest empty state are means over any states that are degenerate with them. Those within 0.3 eV can differ, since a flatter band nearby can outweigh that state.", "The rest of the states lies in shells that aren't named, such as most elements' outer s, or in no orbital, as between the atoms. Most metals' empty p shells aren't projected on, so their neighbours' counts and shares take in part of that weight.", "The d shell of La is wide enough to take in part of the neighbours' states, so its weight in the filled states can be too high.", "The f shell of La is empty in the free atom, so its count is mixed in from other states, and its weight in the filled states depends much on the projection.", "r²SCAN puts the empty f levels of La too low, so their share of the lowest empty states can be too high.", "These states are calculated without spin–orbit coupling, which would split I 5p.", "The remaining notes are on the crystal's structure and ground state.", "The gap in r²SCAN+rVV10 is typically 20 to 30% too narrow, by our tests.", "With spin–orbit coupling a gap in r²SCAN+rVV10 is usually too narrow, so it needn't be nearer the real one than the gap without."], "caution": "The crystal's structure or ground state is in some doubt; see the notes after the results.", "values": {"filled_shells": {"La 5d": {"electrons_per_atom": 1.2, "centre_eV": -3.37, "lower_mark_eV": -7.3, "upper_mark_eV": -0.8}, "La 4f": {"electrons_per_atom": 0.2, "centre_eV": -2.49, "lower_mark_eV": -5.4, "upper_mark_eV": -0.5}, "Si 3p": {"electrons_per_atom": 0.8, "centre_eV": -5.22, "lower_mark_eV": -5.8, "upper_mark_eV": -3.9}, "O 2p": {"electrons_per_atom": 4.9, "centre_eV": -3.6, "lower_mark_eV": -5.9, "upper_mark_eV": -2.0}, "I 5p": {"electrons_per_atom": 5.3, "centre_eV": -0.97, "lower_mark_eV": -1.9, "upper_mark_eV": -0.3}}, "shares_within_0.3_eV_of_the_valence_band_top_percent": {"I 5p": 89, "O 2p": 4, "La 5d": 4, "La 4f": 1, "the rest": 2}, "shares_within_0.3_eV_of_the_conduction_band_bottom_percent": {"La 4f": 91, "La 5d": 6, "the rest": 1}, "shares_of_the_highest_filled_state_percent": {"I 5p": 91, "O 2p": 3, "La 5d": 3, "La 4f": 1, "the rest": 1}, "shares_of_the_lowest_empty_state_percent": {"La 4f": 60, "La 5d": 34, "I 5p": 1, "O 2p": 1, "the rest": 4}}, "structure": {"cell": {"a": 8.443, "b": 8.555, "c": 11.933, "alpha": 109.26, "beta": 99.2, "gamma": 90.04}, "sites": [["La", "2i", 0.1378, 0.2824, 0.309], ["La", "2i", 0.2141, 0.0694, 0.6309], ["La", "2i", 0.2765, 0.782, 0.3089], ["La", "2i", 0.3457, 0.5704, 0.6316], ["Si", "2i", 0.0552, 0.6963, 0.4767], ["Si", "2i", 0.4338, 0.1968, 0.477], ["O", "2i", 0.0548, 0.8556, 0.4303], ["O", "2i", 0.1244, 0.7639, 0.6222], ["O", "2i", 0.125, 0.3744, 0.5339], ["O", "2i", 0.183, 0.5776, 0.4064], ["O", "2i", 0.2741, 0.0779, 0.4074], ["O", "2i", 0.3905, 0.8732, 0.5332], ["O", "2i", 0.4132, 0.356, 0.4305], ["O", "2i", 0.4306, 0.2643, 0.6226], ["I", "2i", 0.0155, 0.0949, 0.8622], ["I", "2i", 0.1462, 0.5453, 0.8414], ["I", "2i", 0.3524, 0.4061, 0.1374], ["I", "2i", 0.49, 0.9579, 0.1606]], "relaxed_in": "r²SCAN+rVV10", "starting_structure": "a calculated one from the Materials Project"}, "ground_state": {"method": "r²SCAN+rVV10", "program": "our DFT code", "energy_above_hull_meV_per_atom": 7, "magnetic_order": "none"}, "notes_on_the_results": {"notes": ["The remaining notes are on the crystal's structure and ground state.", "The ground state's band edges weren't searched for again with spin–orbit coupling, so its gap with that may be too wide."]}, "run_times": {"this_property": ["Our DFT code, r²SCAN+rVV10 single point with density of states (36 atoms, 3×3×3 k-mesh, 245-point k-mesh for the density of states): 3.6 min on 16 vCPUs (AMD EPYC)."]}}